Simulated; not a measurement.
{"formula": "HfPd5Cu2", "space_group": "I4/mmm", "property": "relaxed structure and formation energy", "method": {"name": "r²SCAN", "program": "dft", "known_error": "On alloys and other crystals with few anions or none in our tests, it missed measured formation enthalpies by 0.05 eV per atom and volumes by 1.5% on average. Its competing phases and elements may have used any of our builds. Put on one zero, their energies agreed within 0.13 meV per atom in nine of ten, but about one magnetic run in fifty ended in another state."}, "notes": ["A learned potential took the relaxation's first steps, and DFT finished it. No distortion of lower symmetry was looked for, except any that an order of spins or orbitals brings, so the crystal may be unstable against one.", "The values with spin–orbit coupling rest on a further run, with no atom moved. All the others leave it out.", "The hull is built from a list of measured and predicted phases of these elements, in the same method. Most of those were relaxed by a learned potential and then loosely by DFT, which in a few left the potential's cell as it was.", "In our tests the cohesive energies of 22 transition metals missed by 0.4 eV per atom on average, and a compound carries its elements' errors in proportion.", "The states at the Fermi level are averaged over about 0.1 eV.", "A label such as Pd1 counts that element's sites, in the structure's order.", "The formation energy is relative to hcp Hf, fcc Pd (ferromagnetic in r²SCAN, unlike the real metal; the moments lower that metal by about 10 meV per Pd atom) and fcc Cu.", "Our list of phases has no other structure of this formula, so none was compared."], "structure": {"cell": {"a": 4.041, "c": 14.232}, "sites": [["Hf", "2a", 0, 0, 0], ["Pd", "2b", 0, 0, 0.5], ["Pd", "8g", 0, 0.5, 0.1345], ["Cu", "4e", 0, 0, 0.2508]], "relaxed_in": "r²SCAN", "before_relaxation": {"source": "a guess, made by putting other elements into another crystal's structure, and relaxing or resizing it with learned potentials", "space_group": "I4/mmm", "cell": {"a": 3.958, "c": 14.919}, "sites": [["Hf", "2a", 0, 0, 0], ["Pd", "2b", 0, 0, 0.5], ["Pd", "8g", 0, 0.5, 0.1326], ["Cu", "4e", 0, 0, 0.2509]]}}, "values": {"formation_energy_eV_per_atom": -0.514, "energy_above_hull_meV_per_atom": 0, "cohesive_energy_eV_per_atom": 4.85, "band_gap_eV": 0.0, "states_at_fermi_level_per_eV_per_atom": 0.17, "unenhanced_sommerfeld_coefficient_mJ_per_K2_per_mol_of_atoms": 0.4, "density_g_per_cm3": 11.97, "volume_Å3_per_atom": 14.53, "magnetic_order": "none", "formation_energy_with_spin_orbit_eV_per_atom": -0.512, "band_gap_with_spin_orbit_eV": 0.0, "states_at_fermi_level_with_spin_orbit_per_eV_per_atom": 0.16, "dimensions_of_bonding": 3, "is_polar": false, "nearest_neighbours_Å": {"Pd–Cu": 2.6, "Hf–Pd": 2.78, "Pd–Pd": 2.78}, "neighbours": {"Hf": "12 Pd (8 at 2.78 and 4 at 2.86 Å) [cuboctahedron]", "Pd1": "8 Pd at 2.78 Å and 4 Hf at 2.86 Å [cuboctahedron]", "Pd2": "4 Cu (2 at 2.60 and 2 at 2.61 Å), 2 Hf at 2.78 Å and 6 Pd (2 at 2.78 and 4 at 2.86 Å) [cuboctahedron]", "Cu": "8 Pd (4 at 2.60 and 4 at 2.61 Å) and 4 Cu at 2.86 Å [cuboctahedron]"}, "shortest_distances_of_other_pairs_Å": {"Hf–Cu": 3.57}, "lowest_mixture_of_other_formulas": [{"formula": "Pd3Cu4", "space_group": "R-3", "share_of_atoms": 0.438, "formation_energy_eV_per_atom": -0.121, "structure_is_from": "Alexandria"}, {"formula": "HfPd3", "space_group": "P6_3/mmc", "share_of_atoms": 0.375, "formation_energy_eV_per_atom": -0.881, "structure_is_from": "the Materials Project"}, {"formula": "HfPd5", "space_group": "Cmmm", "share_of_atoms": 0.188, "formation_energy_eV_per_atom": -0.64, "structure_is_from": "the Materials Project"}], "energy_above_that_mixture_meV_per_atom": -10}, "notes_on_the_results": {"notes": ["No lower state came from starting with parallel spins.", "Its electrons could fill whole bands, but these overlap the next by at least 1.07 eV."]}, "run_times": {"relaxation_and_ground_state": ["The learned potential PET-MAD, first guess at the structure, which DFT may not use (8 atoms): 11 s on 4 vCPUs (AMD EPYC).", "r²SCAN single point, 5 runs (8 atoms): from 7 s (288 k-points, light settings) to 16 s (800 k-points) on 4 vCPUs (AMD EPYC), summing to 58 s.", "r²SCAN relaxation (8 atoms, 400 k-points, 6 steps): 20 s on 4 vCPUs (AMD EPYC).", "r²SCAN single point with band energies (8 atoms, 400 k-points, bands at 172 k-points): 23 s on 4 vCPUs (AMD EPYC).", "r²SCAN single point with density of states (8 atoms, 147 k-points, 1,176-point k-mesh for the density of states): 15 s on 4 vCPUs (AMD EPYC).", "r²SCAN+SOC single point with density of states (8 atoms, 147 k-points, 1,176-point k-mesh for the density of states): 20 s on 16 vCPUs (AMD EPYC).", "Together these used 14 vCPU-minutes."]}}